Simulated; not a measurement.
{"formula": "BiScIn2S6", "space_group": "P2_1/m", "property": "one free layer's structure and bands, and the energy to peel it off the crystal", "method": {"name": "r²SCAN+rVV10, with HSE06 for the gap that is marked so", "program": "dft", "known_error": "In our tests its exfoliation energies lay within the wide scatter of measurements for three crystals and 35% under the one measurement for a fourth, the gaps of 11 monolayers were on average a fifth narrower than tunnelling spectra give on a substrate (which itself narrows them), and the ionisation energies of three dichalcogenides were within 0.15 eV of the usual values on a substrate, so that with the narrow gaps their affinities came out 0.4 to 0.6 eV too large, while wide-gap BN's ionisation energy was 1.5 eV too small. Those tests were all without HSE06."}, "notes": ["X lies along the layer's a, and Y along its b.", "The layer's other figures leave out spin–orbit coupling.", "The layer was relaxed with about 14 Å of vacuum between its images, keeping its symmetry, and wasn't tested for distortions or unstable vibrations. Its cell is converged to about 0.3% by its stress, with any steps made between relaxations in fixed cells.", "The space group and the ground state are the bulk crystal's, as are the sizes of the errors in the later notes, though their warnings about the method hold for the layer too.", "The remaining notes are on the crystal's structure and ground state.", "Without spin–orbit coupling, the gap in r²SCAN+rVV10 of a compound of Pb, Bi or Po can be far wider than the real one, as it is in PbTe and Bi₂Te₃.", "With spin–orbit coupling a gap in r²SCAN+rVV10 is usually too narrow, so it needn't be nearer the real one than the gap without."], "caution": "Some of these results are doubtful; see the notes after them.", "structure": {"free_layer": {"layer_group_in_its_standard_setting": "p2_1/m11", "cell": {"a": 3.775, "b": 12.97, "gamma": 90.0}, "columns": ["element", "x", "y", "height_Å"], "atoms": [["Bi", 0.75, 0.4716, -5.753], ["Bi", 0.25, 0.5284, 5.753], ["Sc", 0.75, 0.6427, -0.502], ["Sc", 0.25, 0.3573, 0.502], ["In", 0.25, 0.3633, -2.776], ["In", 0.25, 0.8868, -0.232], ["In", 0.75, 0.1132, 0.232], ["In", 0.75, 0.6367, 2.776], ["S", 0.75, 0.3059, -4.47], ["S", 0.25, 0.5523, -4.34], ["S", 0.25, 0.7105, -1.775], ["S", 0.75, 0.9658, -1.539], ["S", 0.75, 0.4513, -1.314], ["S", 0.25, 0.213, -1.254], ["S", 0.75, 0.787, 1.254], ["S", 0.25, 0.5487, 1.314], ["S", 0.25, 0.0342, 1.539], ["S", 0.75, 0.2895, 1.775], ["S", 0.75, 0.4477, 4.34], ["S", 0.25, 0.6941, 4.47]], "relaxed_in": "r²SCAN+rVV10"}, "bulk_crystal": {"cell": {"a": 11.284, "b": 3.818, "c": 12.759, "beta": 115.91}, "sites": [["Bi", "2e", 0.2114, 0.25, 0.1094], ["Sc", "2e", 0.1802, 0.25, 0.6107], ["In", "2e", 0.5974, 0.25, 0.1416], ["In", "2e", 0.9804, 0.25, 0.752], ["S", "2e", 0.0183, 0.25, 0.3935], ["S", "2e", 0.2332, 0.25, 0.8258], ["S", "2e", 0.5734, 0.25, 0.9182], ["S", "2e", 0.6722, 0.25, 0.3698], ["S", "2e", 0.7435, 0.25, 0.7293], ["S", "2e", 0.9682, 0.25, 0.0921]], "relaxed_in": "r²SCAN+rVV10", "starting_structure": "a calculated one from the Open Quantum Materials Database"}}, "values": {"exfoliation_energy_meV_per_Å2": 60.5, "exfoliation_energy_meV_per_atom": 148, "exfoliation_energy_without_relaxing_the_layer_meV_per_Å2": 95.1, "layer_band_gap_eV": 0.43, "layer_gap_is_direct": null, "layer_least_direct_gap_eV": 0.44, "layer_least_direct_gap_at": "Γ", "layer_band_gap_hse06_eV": 0.83, "layer_band_gap_with_spin_orbit_eV": 0.35, "layer_ionisation_energy_eV": 3.9, "layer_electron_affinity_eV": 3.47, "layer_magnetic_order": "none", "layer_thickness_between_outermost_nuclei_Å": 11.51, "layer_strain_when_freed_percent": {"least": -1.1, "greatest": 1.2}, "layer_spacing_in_the_crystal_Å": 10.1, "shortest_contact_between_layers_Å": 3.13}, "ground_state": {"method": "r²SCAN+rVV10", "program": "dft", "energy_above_hull_meV_per_atom": 76, "magnetic_order": "none"}, "notes_on_the_results": {"notes": ["The layer changes its shape when it's freed, with atoms moving by up to 1.7 Å.", "The layer's gap comes out indirect, with its valence top at Γ and its conduction bottom at Y, but by under 0.1 eV, too little for the method to settle.", "In HSE06, by the DFT code, at the same positions and without spin–orbit coupling, the layer's gap is 0.83 eV, direct or nearly so. The crystal's gap in HSE06 is 2.48 eV.", "In the DFT code's r²SCAN+rVV10, the layer's gap is 0.35 eV with spin–orbit coupling and 0.43 eV without. The gaps alone don't show whether it has inverted the bands.", "The shortest contact between the crystal's layers is Bi–S, which may be partly a chemical bond, unlike those in the van der Waals crystals of our tests.", "The longer bonds between the layers would make the crystal count as three-dimensional if all were about 0.1 Å shorter, so calling it layered says little about how firmly the layers hold.", "The remaining notes are on the crystal's structure and ground state.", "The crystal's relaxation moved far from the starting structure."]}, "run_times": {"this_property": ["r²SCAN+rVV10 single point, 10 runs (20 atoms): from 8 s (36 k-points) to 28 s (12 k-points, spin-polarised, cell with vacuum) on 16 vCPUs (AMD EPYC), summing to 2.2 min.", "r²SCAN+rVV10 single point, 4 runs (20 atoms): from 20 s (36 k-points) to 36 s (12 k-points, cell with vacuum) on 4 vCPUs, summing to 99 s.", "r²SCAN+rVV10 relaxation in a fixed cell, 5 runs (20 atoms, 12 k-points, cell with vacuum): from 22 s (6 steps) to 80 s (spin-polarised, 13 steps) on 16 vCPUs (AMD EPYC), summing to 3.8 min.", "r²SCAN+rVV10 single point with band energies, 4 runs (20 atoms, cell with vacuum): from 25 s (16 k-points, bands at 24 k-points) to 45 s (16 k-points, bands at 49 k-points) on 16 vCPUs (AMD EPYC), summing to 2.1 min.", "HSE06 single point with band energies (20 atoms, 6 k-points, bands at 4 k-points, cell with vacuum): 40 s on 32 vCPUs (AMD EPYC).", "HSE06 single point with band energies (20 atoms, 18 k-points, bands at 10 k-points): 40 s on 16 vCPUs (AMD EPYC).", "r²SCAN+rVV10+SOC single point with band energies, 2 runs (20 atoms, 12 k-points, cell with vacuum): 37 s (bands at 14 k-points) and 39 s (with a search for the band edges over many further k-points) on 16 vCPUs (AMD EPYC).", "Together these used 3.2 vCPU-hours."]}}